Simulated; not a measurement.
{"formula": "La3Ag2In9", "space_group": "Immm", "property": "relaxed structure and formation energy", "method": {"name": "r²SCAN", "program": "dft", "known_error": "On alloys and other crystals with few anions or none in our tests, it missed measured formation enthalpies by 0.05 eV per atom and volumes by 1.5% on average. Its competing phases and elements may have used any of our builds. Put on one zero, their energies agreed within 0.13 meV per atom in nine of ten, but about one magnetic run in fifty ended in another state."}, "notes": ["The hull is built from a list of measured and predicted phases of these elements, in the same method. Most of those were relaxed by a learned potential and then loosely by DFT, which in a few left the potential's cell as it was.", "In our tests the cohesive energies of 22 transition metals missed by 0.4 eV per atom on average, and a compound carries its elements' errors in proportion.", "The states at the Fermi level are averaged over about 0.1 eV.", "A label such as La1 counts that element's sites, in the structure's order.", "The formation energy is relative to double hcp La, fcc Ag and tetragonal In.", "Our list of phases has no other structure of this formula, so none was compared."], "structure": {"cell": {"a": 4.72, "b": 11.172, "c": 13.682}, "sites": [["La", "2a", 0, 0, 0], ["La", "4i", 0, 0, 0.3185], ["Ag", "4h", 0, 0.2098, 0.5], ["In", "2d", 0.5, 0, 0.5], ["In", "8l", 0, 0.2777, 0.1321], ["In", "8l", 0, 0.3724, 0.3386]], "relaxed_in": "r²SCAN", "before_relaxation": {"source": "a calculated one from the Alexandria database", "space_group": "Immm", "cell": {"a": 4.737, "b": 11.319, "c": 13.672}, "sites": [["La", "2a", 0, 0, 0], ["La", "4i", 0, 0, 0.3162], ["Ag", "4h", 0, 0.2035, 0.5], ["In", "2d", 0.5, 0, 0.5], ["In", "8l", 0, 0.2787, 0.1342], ["In", "8l", 0, 0.373, 0.3417]]}}, "values": {"formation_energy_eV_per_atom": -0.497, "energy_above_hull_meV_per_atom": 15, "cohesive_energy_eV_per_atom": 3.29, "band_gap_eV": 0.0, "states_at_fermi_level_per_eV_per_atom": 0.47, "unenhanced_sommerfeld_coefficient_mJ_per_K2_per_mol_of_atoms": 1.11, "density_g_per_cm3": 7.67, "volume_Å3_per_atom": 25.77, "magnetic_order": "none", "dimensions_of_bonding": 3, "is_polar": false, "nearest_neighbours_Å": {"In–In": 2.85, "Ag–In": 2.86, "La–Ag": 3.42, "La–In": 3.43}, "neighbours": {"La1": "12 In (8 at 3.53 and 4 at 3.59 Å)", "La2": "2 Ag at 3.42 Å and 12 In (10 at 3.43 to 3.50 and 2 at 4.02 Å)", "Ag": "8 In (2 at 2.86, 4 at 2.98 and 2 at 3.33 Å) and 2 La at 3.42 Å", "In1": "4 In at 3.07 Å, 4 Ag at 3.33 Å and 4 La at 3.43 Å [cuboctahedron]", "In2": "4 In (2 at 2.92, 1 at 3.02 and 1 at 3.07 Å), 2 Ag at 2.98 Å and 4 La (2 at 3.49, 1 at 3.59 and 1 at 4.02 Å) [1 more In at 3.61 Å]", "In3": "4 In (1 at 2.85, 2 at 2.92 and 1 at 3.02 Å), 1 Ag at 2.86 Å and 4 La (2 at 3.50 and 2 at 3.53 Å)"}, "lowest_mixture_of_other_formulas": [{"formula": "La4AgIn12", "space_group": "Im-3m", "share_of_atoms": 0.911, "formation_energy_eV_per_atom": -0.562, "structure_is_from": "Alexandria"}, {"formula": "Ag", "share_of_atoms": 0.089}], "energy_above_that_mixture_meV_per_atom": 15}, "notes_on_the_results": {"notes": ["DFT reaches this structure both by itself and after a learned potential has taken the relaxation's first steps. No distortion of lower symmetry was looked for, except any that an order of spins or orbitals brings, so the crystal may be unstable against one.", "No lower state came from starting with parallel or opposed spins."]}, "run_times": {"relaxation_and_ground_state": ["The learned potential PET-MAD, first guess at the structure, which DFT may not use (14 atoms): 9 s on 4 vCPUs (AMD EPYC).", "r²SCAN single point, 3 runs (14 atoms): from 19 s (96 k-points, light settings) to 32 s (45 k-points, spin-polarised) on 4 vCPUs (AMD EPYC), summing to 77 s.", "r²SCAN single point, 9 runs: from 9 s (14 atoms, 96 k-points, spin-polarised, light settings) to 21 s (28 atoms, 48 k-points, spin-polarised, light settings) on 16 vCPUs (AMD EPYC), summing to 2.1 min.", "r²SCAN relaxation (14 atoms, 135 k-points, 9 steps): 20 s on 16 vCPUs (AMD EPYC).", "r²SCAN relaxation (14 atoms, 40 k-points, 4 steps): 22 s on 4 vCPUs (AMD EPYC).", "r²SCAN single point with band energies (14 atoms, 135 k-points, bands at 118 k-points): 21 s on 16 vCPUs (AMD EPYC).", "Together these used 52 vCPU-minutes."]}}